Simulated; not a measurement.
{"formula": "Cr2FeIr8", "space_group": "C2/m", "property": "Bader charges", "method": {"name": "r²SCAN, with Bader's analysis of the density", "program": "our DFT code", "known_error": "In our tests on over 100 crystals, our DFT code's and VASP's mean charges of an element differed by 0.01 e in the median, and by about 0.3 e at most, in perchlorates, where our DFT code's match a calculation with all the electrons."}, "notes": ["Sites are numbered by element in the order of the structure's list, and are given only where an element's atoms differ by 0.05 e or more.", "A Bader charge is not an oxidation state: in a salt it's usually smaller, and in an alloy it also counts how the atoms share the space.", "Our own script averages the atoms' charges, and gives any maximum of the density on a bond between two like atoms of a non-metal or metalloid to those atoms.", "Electrons between the atoms, as in an electride, count as an atom's unless the density has a maximum there.", "The values leave out spin–orbit coupling.", "The remaining notes are on the crystal's structure and ground state.", "r²SCAN puts the magnetic metals Cr, Fe and Co too low in energy beside many of their compounds, so one that has been made can seem unstable, most of all where that element is among its competing phases.", "r²SCAN can give a metal moments that are too large, or that the real one lacks, and can choose the wrong order."], "structure": {"cell": {"a": 13.693, "b": 3.815, "c": 6.02, "beta": 105.36}, "sites": [["Cr", "4i", 0.27, 0, 0.3584], ["Fe", "2a", 0, 0, 0], ["Ir", "4i", 0.0944, 0, 0.4542], ["Ir", "4i", 0.1814, 0, 0.9073], ["Ir", "4i", 0.3619, 0, 0.8145], ["Ir", "4i", 0.4543, 0, 0.273]], "relaxed_in": "r²SCAN", "starting_structure": "a calculated one from the Alexandria database"}, "values": {"mean_charges_e": {"Cr": 1.04, "Fe": 0.84, "Ir": -0.37}, "charges_of_unlike_sites_e": {"Ir1": -0.4, "Ir2": -0.36, "Ir3": -0.43, "Ir4": -0.27}, "mean_basin_volumes_Å3": {"Cr": 9.1, "Fe": 9.2, "Ir": 15.5}}, "ground_state": {"method": "r²SCAN", "program": "our DFT code", "energy_above_hull_meV_per_atom": 64, "magnetic_order": "antiferromagnetic"}, "run_times": {"this_property": ["Our DFT code, r²SCAN single point with Bader charges (22 atoms, 294 k-points, spin-polarised): 4.2 min on 16 vCPUs (Intel Xeon)."]}}